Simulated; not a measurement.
{"formula": "Na2LiUBr6", "space_group": "P2_1/c", "property": "Bader charges", "method": {"name": "r²SCAN+U (U = 1 eV on uranium), with Bader's analysis of the density", "program": "our DFT code", "known_error": "In our tests on over 100 crystals, our DFT code's and VASP's mean charges of an element differed by 0.01 e in the median, and by about 0.3 e at most, in perchlorates, where our DFT code's match a calculation with all the electrons."}, "notes": ["A Bader charge is not an oxidation state: in a salt it's usually smaller, and in an alloy it also counts how the atoms share the space.", "Our own script averages the atoms' charges, and gives any maximum of the density on a bond between two like atoms of a non-metal or metalloid to those atoms.", "The values leave out spin–orbit coupling.", "The remaining notes are on the crystal's structure and ground state.", "The ground state's moments on uranium are the spins alone, without the orbital moments that spin–orbit coupling brings. The real moments on uranium, and their order, may be quite different, or they may vanish.", "In our tests on UO₂, CeO₂ and CeF₃, the gap in r²SCAN+U was about 1 to 3 eV too narrow (against the measured gaps in Chen and Kaltsoyannis, J. Phys. Chem. C 126, 11426, 2022; Lukens et al., Chemical Science, 2023; and Itoh et al., Journal of Luminescence, 2009).", "With spin–orbit coupling a gap in r²SCAN+U is usually too narrow, so it needn't be nearer the real one than the gap without.", "r²SCAN+U can choose the wrong magnetic order, or give one to a crystal that really has none."], "caution": "The crystal's structure or ground state is in some doubt; see the notes after the results.", "values": {"mean_charges_e": {"Na": 0.89, "Li": 0.92, "U": 2.02, "Br": -0.79}, "mean_basin_volumes_Å3": {"Na": 10.6, "Li": 4.1, "U": 22.6, "Br": 40.8}}, "structure": {"cell": {"a": 7.112, "b": 7.604, "c": 12.723, "beta": 121.62}, "sites": [["Na", "4e", 0.1979, 0.0907, 0.7373], ["Li", "2a", 0, 0, 0], ["U", "2d", 0.5, 0, 0.5], ["Br", "4e", 0.0988, 0.1953, 0.4295], ["Br", "4e", 0.2346, 0.679, 0.4232], ["Br", "4e", 0.3964, 0.0568, 0.2474]], "relaxed_in": "r²SCAN+U (U = 1 eV on uranium)", "starting_structure": "a calculated one from the Alexandria database"}, "ground_state": {"method": "r²SCAN+U", "program": "our DFT code", "energy_above_hull_meV_per_atom": 38, "magnetic_order": "ferromagnetic", "kind_of_order_is_decided_in_this_method": false}, "notes_on_the_results": {"notes": ["The remaining notes are on the crystal's structure and ground state.", "The magnetic order is undecided, since the lowest states are too close to rank with confidence. The spins lie 7.1 Å or more apart and hardly couple, so they would be paramagnetic at all but the lowest temperatures."]}, "run_times": {"this_property": ["Our DFT code, r²SCAN+U single point with Bader charges (20 atoms, 72 k-points, spin-polarised): 62 s on 16 vCPUs (Intel Xeon)."]}}